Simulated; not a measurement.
{"formula": "U2NpHfN4", "space_group": "P2/m", "property": "relaxed structure and formation energy", "method": {"name": "r²SCAN", "program": "dft", "known_error": "On compounds of Pa to Cm in our tests, with or without rVV10, it missed over 50 measured formation enthalpies by 0.07 to 0.08 eV per atom and 147 volumes by 2.2% on average."}, "notes": ["A learned potential took the relaxation's first steps, and DFT finished it. No distortion of lower symmetry was looked for, except any that an order of spins or orbitals brings, so the crystal may be unstable against one.", "The values with spin–orbit coupling rest on a further run, with no atom moved and the spins started along c. All the others leave it out. With Pa to Cm we haven't tested the coupling's effect on the formation energy against measurement, and it can differ much between functionals and between programs.", "The hull is built from a list of measured and predicted phases of these elements, in the same method. Most of those were relaxed by a learned potential and then loosely by DFT, which in a few left the potential's cell as it was.", "In our tests the cohesive energies of 22 transition metals missed by 0.4 eV per atom on average, and a compound carries its elements' errors in proportion.", "In our tests the cohesive energies of Th to Cm missed by up to 1 eV per atom.", "The states at the Fermi level are averaged over about 0.1 eV.", "A label such as U1 counts that element's sites, in the structure's order.", "Our list of phases has no other structure of this formula, so none was compared.", "A partly filled 5f shell has several states in r²SCAN, and a calculation can end in one that is up to 0.1 eV per atom above the lowest, with another gap and another ranking of the magnetic orders. In our tests, r²SCAN's volumes for metals with moments on uranium, plutonium or americium ran from 6% too small to 15% too large. In our tests against measurement, r²SCAN bound U₂N₃ too strongly, by 0.12 to 0.15 eV per atom, though it had UN's formation energy right.", "The moments on uranium and neptunium are the spins alone, without the orbital moment, which opposes the spin and is usually as large or larger. The real moments on uranium and neptunium, and their order, may be quite different, and in many such metals they vanish.", "Uranium and neptunium have no stable isotopes, so this crystal is radioactive.", "DFT can miss strong correlation in the 5f bands of uranium and neptunium, so the real states at the Fermi level may be quite different.", "r²SCAN can give a metal moments that are too large, or that the real one lacks, and can choose the wrong order."], "caution": "Some of these results are doubtful; see the notes after them.", "structure": {"cell": {"a": 5.933, "b": 3.359, "c": 5.897, "beta": 108.7}, "sites": [["U", "1a", 0, 0, 0], ["U", "1f", 0, 0.5, 0.5], ["Np", "1e", 0.5, 0.5, 0], ["Hf", "1g", 0.5, 0, 0.5], ["N", "2m", 0.2604, 0, 0.7296], ["N", "2n", 0.2702, 0.5, 0.2759]], "relaxed_in": "r²SCAN", "before_relaxation": {"source": "a calculated one from the Alexandria database", "space_group": "P2/m", "cell": {"a": 5.842, "b": 3.354, "c": 5.894, "beta": 108.92}, "sites": [["U", "1a", 0, 0, 0], ["U", "1f", 0, 0.5, 0.5], ["Np", "1e", 0.5, 0.5, 0], ["Hf", "1g", 0.5, 0, 0.5], ["N", "2m", 0.2576, 0, 0.7342], ["N", "2n", 0.2645, 0.5, 0.2708]]}}, "values": {"formation_energy_eV_per_atom": -1.651, "energy_above_hull_meV_per_atom": 20, "cohesive_energy_eV_per_atom": 6.75, "band_gap_eV": 0.0, "states_at_fermi_level_per_eV_per_atom": 0.64, "unenhanced_sommerfeld_coefficient_mJ_per_K2_per_mol_of_atoms": 1.5, "density_g_per_cm3": 14.14, "volume_Å3_per_atom": 13.91, "magnetic_order": "antiferromagnetic", "kind_of_order_is_decided_in_this_method": false, "net_moment_μB_per_formula_unit": 0.0, "formation_energy_with_spin_orbit_eV_per_atom": -1.671, "band_gap_with_spin_orbit_eV": 0.0, "states_at_fermi_level_with_spin_orbit_per_eV_per_atom": 0.67, "dimensions_of_bonding": 3, "is_polar": false, "nearest_neighbours_Å": {"Hf–N": 2.26, "U–N": 2.38, "Np–N": 2.44}, "neighbours": {"U1": "6 N (4 at 2.52 and 2 at 2.55 Å), 6 U (2 at 3.36 and 4 at 3.39 Å), 4 Np at 3.41 Å and 2 Hf at 3.45 Å [UN₆ octahedron, angles 83 to 97°]", "U2": "6 N (2 at 2.38 and 4 at 2.39 Å), 6 U (2 at 3.36 and 4 at 3.39 Å), 4 Hf at 3.41 Å and 2 Np at 3.45 Å [UN₆ octahedron, angles 83 to 97°]", "Np": "6 N at 2.44 Å, 2 Np at 3.36 Å, 4 Hf at 3.39 Å and 6 U (4 at 3.41 and 2 at 3.45 Å) [NpN₆ octahedron, angles 84 to 96°]", "Hf": "6 N (2 at 2.26 and 4 at 2.30 Å), 2 Hf at 3.36 Å, 4 Np at 3.39 Å and 6 U (4 at 3.41 and 2 at 3.45 Å) [HfN₆ octahedron, angles 86 to 94°]", "N1": "1 Hf at 2.26 Å, 3 U (2 at 2.39 and 1 at 2.55 Å) and 2 Np at 2.44 Å", "N2": "2 Hf at 2.30 Å, 3 U (1 at 2.38 and 2 at 2.52 Å) and 1 Np at 2.44 Å"}, "lowest_mixture_of_other_formulas": [{"formula": "UHfN2", "space_group": "R-3m", "share_of_atoms": 0.5, "formation_energy_eV_per_atom": -1.792, "structure_is_from": "the Materials Project"}, {"formula": "UNpN2", "space_group": "R-3m", "share_of_atoms": 0.5, "formation_energy_eV_per_atom": -1.55, "structure_is_by_analogy": true}], "energy_above_that_mixture_meV_per_atom": 20}, "notes_on_the_results": {"notes": ["Through its 6 N, U1 shares edges with 6 U, 4 Np and 2 Hf, and corners with 6 Hf. Through its 6 N, U2 shares edges with 6 U, 2 Np and 4 Hf, and corners with 6 Np. Through its 6 N, Np shares edges with 6 U, 2 Np and 4 Hf, and corners with 6 U. Through its 6 N, Hf shares edges with 6 U, 4 Np and 2 Hf, and corners with 6 U.", "The formation energy is relative to α-U, α-Np, hcp Hf and N₂ molecules.", "The magnetic order is undecided, since the lowest states are too close to rank with confidence.", "In its magnetic order, a distortion shifts atoms by up to 0.01 Å, which is averaged out in the structure that is given. Before that averaging, U1 has 6 N at 2.52 to 2.57 Å."]}, "run_times": {"relaxation_and_ground_state": ["The learned potential PET-OMat, first guess at the structure, which DFT may not use (8 atoms): 11 s on 4 vCPUs (AMD EPYC).", "r²SCAN single point, 10 runs (8 atoms): from 50 s (294 k-points, light settings) to 2.9 min (288 k-points, spin-polarised, light settings) on 4 vCPUs (Intel Xeon), summing to 22 min.", "r²SCAN single point, 18 runs (spin-polarised): from 60 s (16 atoms, 144 k-points, light settings) to 9.7 min (16 atoms, 432 k-points) on 16 vCPUs (Intel Xeon), summing to 55 min.", "r²SCAN relaxation, 6 runs (spin-polarised): from 2.8 min (8 atoms, 336 k-points, 9 steps) to 14 min (16 atoms, 196 k-points, 7 steps) on 16 vCPUs, summing to 43 min.", "r²SCAN single point with band energies (16 atoms, 432 k-points, bands at 270 k-points, spin-polarised): 12 min on 16 vCPUs (Intel Xeon).", "r²SCAN single point with density of states (16 atoms, 108 k-points, 864-point k-mesh for the density of states, spin-polarised): 5.0 min on 16 vCPUs (Intel Xeon).", "r²SCAN+SOC single point with density of states (16 atoms, 108 k-points, 864-point k-mesh for the density of states): 55 min on 16 vCPUs (Intel Xeon).", "Together these used 47 vCPU-hours."]}}